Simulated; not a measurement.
{"formula": "KMgCl3", "space_group": "P4/mbm", "property": "band gap under pressure", "method": {"name": "r²SCAN, from cells of slightly less and more volume with the shape and atoms relaxed, at 0 K", "program": "dft", "known_error": "In our tests of r²SCAN on nine mostly stiff crystals without moments, the gap's dE/d ln V was on average 1.0 eV from the measured one and its dE/dP 7 meV per GPa, though a soft crystal's error per GPa can be many times that."}, "notes": ["The remaining notes are on the crystal's structure and ground state.", "The gap of a halide in r²SCAN is typically 25 to 35% too narrow, by our tests."], "caution": "The crystal's structure or ground state is in some doubt; see the notes after the results.", "values": {"gap_slope_with_pressure_meV_per_GPa": 174, "gap_slope_with_log_volume_eV": -6.1, "least_direct_gap_slope_with_log_volume_eV": -5.44, "hydrostatic_bulk_modulus_GPa": 35.1}, "structure": {"cell": {"a": 6.912, "c": 5.058}, "sites": [["K", "2c", 0, 0.5, 0.5], ["Mg", "2a", 0, 0, 0], ["Cl", "2b", 0, 0, 0.5], ["Cl", "4g", 0.2006, 0.7006, 0]], "relaxed_in": "r²SCAN", "starting_structure": "a calculated one from the Materials Cloud three-dimensional crystals database, as copied in the data set Massive Atomic Diversity"}, "ground_state": {"method": "r²SCAN", "program": "dft", "energy_above_hull_meV_per_atom": 13, "band_gap_eV": 5.46, "magnetic_order": "none"}, "notes_on_the_results": {"notes": ["With 2% less and more volume (steps of 0.02 in ln V), and the shape and atoms relaxed, the pressure changes by +0.74 and −0.67 GPa, which is a bulk modulus of 35.1 GPa. Each 1% of volume changes a by 0.39% and c by 0.22%.", "The r²SCAN gap changes by +123 meV when squeezed and by −121 meV when stretched, so dE/d ln V is −6.10 eV and dE/dP is 173.9 meV per GPa.", "The least direct gap changes by +109 meV when squeezed and by −108 meV when stretched, so its dE/d ln V is −5.44 eV and its dE/dP is 155.1 meV per GPa.", "The remaining notes are on the crystal's structure and ground state.", "The crystal lies 13 meV per atom above another structure of this formula, one from Alexandria in space group Pnma."]}, "run_times": {"this_property": ["r²SCAN relaxation in a fixed cell, 5 runs (10 atoms, 160 k-points): from 6 s (1 step) to 10 s (3 steps) on 16 vCPUs (AMD EPYC), summing to 38 s.", "r²SCAN single point with band energies, 3 runs (10 atoms, 48 k-points, bands at 32 k-points): 10 to 14 s each on 4 vCPUs (AMD EPYC), summing to 37 s.", "Together these used 13 vCPU-minutes."]}}